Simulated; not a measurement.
{"material": "amorphous SiO₂/largely crystalline HfO₂ with an oxide layer of 75% In and 25% Ca", "family": "dipole layers between amorphous silica and largely crystalline hafnia", "design": {"dopant": "Ca", "codopant": "In", "share": 75}, "added_cations_1e14_per_cm2": {"Ca": 1.81, "In": 5.44}, "method": "Learned potentials made this structure. NEP89 quenched the two films, and PET-MAD relaxed them, and then, with every mass set to 25 u, melted the middle of the stack at 5000 K, held it at 3200 K for 4.5 ps, cooled it to 1400 K in 9 ps and then to 100 K, and relaxed it. r²SCAN at 500 eV (PAW, Γ point, dipole correction) then relaxed it for up to 12 steps, towards 0.12 eV/Å. Atoms tagged 0 stayed where the potentials put them, and those tagged 2 moved as one body. The undoped stacks' and crystalline oxides' values were calculated beforehand in the DFT code, with the same PAW files. A threshold shift is the vacuum step of a blank, which is the same stack with a layer of HfO₂, less this stack's.", "check_against_measurements": "This method missed its check: for six elements, differences between mean shifts were 0.32 V off, where 0.25 was allowed and predicting no change gives 0.44. That supports a large change's direction, and not its size. The other quantities are unchecked. No measured shift was compared for Ca. No measured shift was compared for In.", "limits": "There is no silicon channel, gate metal or fixed charge, and the layer was put at the interface by hand. The potentials have no explicit long-range electrostatics. PET-MAD's energies favour large dipoles more than r²SCAN's do, so it probably exaggerates differences between layers. The slab's free faces can set its gap. The melt's height is fixed by an assumed volume for each oxide, which the added thickness mostly repeats.", "note": "This is one small glass. Its step scatters from glass to glass by 0.6 to 1.2 V, depending on the layer, so only the mean of many is a prediction. A state's shares are as the DFT code divides it among the atoms, and another division would give other shares.", "zero_of_the_shifts": "The blank only adds HfO₂ to HfO₂, which should shift nothing, yet its vacuum step lies 0.26 ± 0.05 V from that of the stack with no layer, for an unknown cause. So the zero of these shifts is unsure by about that much, and those from the blank were mostly more negative than the measured ones.", "threshold_shift_of_all_cells_V": {"mean": -0.485, "standard_error": 0.079, "cells": 127, "mean_from_the_stack_with_no_layer": -0.219}, "r2SCAN": {"vacuum_step_hafnia_less_silica_eV": -0.533, "slab_gap_eV": 3.124, "highest_filled_state_shares": {"Si": 0.0, "O": 0.95, "Hf": 0.04, "In": 0.01, "Ca": 0.0}, "lowest_empty_state_shares": {"Si": 0.03, "O": 0.56, "Hf": 0.04, "In": 0.35, "Ca": 0.02}, "threshold_shift_V": -1.384, "largest_force_left_eV_per_angstrom": 0.058, "dopants": {"Ca": {"effective_coordination_number": 4.34, "oxygen_bond_angstrom": 2.332, "share_of_its_oxygens_on_Si": 0.44, "share_of_its_oxygens_on_Hf": 0.44}, "In": {"effective_coordination_number": 4.9, "oxygen_bond_angstrom": 2.128, "share_of_its_oxygens_on_Si": 0.19, "share_of_its_oxygens_on_Hf": 0.71}}, "Si_O_Si_bridges": 46, "oxygens_on_one_Si": 4, "O_O_bonds": 0}, "structure_from_the_learned_potentials": {"cell_angstrom": [10.5, 10.5, 29.0], "elements": "Si Si O O Si O Si O O O O O Si O O O Si O O O O Si O O Si O O O O O Si O O O O O O Si O O Si O O O Si O O O O O O Si O Si O O O Si O Si Si O Si Si Si Si Si O Si O Si O O O O Hf O Hf O O Hf O O Hf Hf Hf O Hf Hf O Hf O O O O O O O O Hf Hf O O O Hf Hf O Hf O O O O O Hf O O Hf Hf O O O Hf O O O O O Hf O O O Hf Hf O O O O Hf Hf Hf O O O O In O In O O In O O In O In O O Ca O O O Ca In", "tags": "1110110010101001010011110011100110001110111001110010000001111010000001102221222211111211211112222121222122122211211222111121112111222122112121211111111111111111111", "positions_angstrom": [[9.585, 6.929, 11.504], [0.412, 4.158, 11.702], [9.678, 7.553, 10.028], [8.092, 8.083, 7.818], [0.177, 2.722, 9.131], [8.652, 4.63, 15.436], [3.524, 4.917, 7.843], [3.116, 3.634, 6.899], [1.923, 9.146, 10.806], [4.098, 6.416, 5.352], [4.213, 3.06, 11.35], [0.769, 2.7, 5.922], [1.08, 9.291, 12.242], [2.774, 8.664, 6.322], [2.64, 6.227, 7.484], [7.623, 1.526, 9.79], [5.498, 5.743, 5.984], [0.325, 4.044, 10.086], [1.29, 6.825, 5.396], [4.812, 10.078, 5.916], [4.505, 8.931, 10.466], [4.495, 4.552, 10.824], [10.49, 5.694, 12.123], [3.306, 0.748, 10.709], [6.309, 0.128, 6.11], [5.06, 5.32, 7.49], [5.916, 8.245, 12.62], [4.09, 5.292, 12.233], [3.575, 4.774, 9.484], [6.863, 2.955, 7.553], [2.055, 2.389, 6.879], [5.129, 1.943, 9.239], [1.775, 8.929, 13.672], [10.346, 6.828, 7.737], [1.585, 2.335, 8.437], [8.13, 5.674, 8.831], [0.496, 0.303, 12.327], [7.275, 0.585, 11.078], [1.858, 4.05, 12.31], [6.619, 6.899, 5.928], [9.975, 1.39, 11.724], [10.266, 1.511, 10.126], [6.262, 7.207, 10.081], [3.594, 10.123, 8.351], [2.75, 7.057, 6.091], [8.132, 6.18, 11.5], [6.099, 4.678, 10.47], [7.142, 9.538, 10.674], [6.418, 1.572, 5.351], [9.166, 7.465, 5.496], [8.487, 0.858, 12.107], [3.431, 10.082, 6.744], [10.021, 4.987, 5.985], [7.791, 7.989, 6.21], [2.642, 0.963, 6.381], [6.151, 4.342, 5.376], [6.517, 0.387, 7.695], [3.086, 4.439, 13.29], [10.3, 8.161, 12.341], [3.254, 9.797, 9.991], [4.62, 1.662, 10.753], [9.66, 3.036, 7.906], [7.146, 5.875, 10.196], [9.029, 7.041, 8.657], [10.364, 6.546, 6.126], [6.956, 3.012, 5.92], [6.589, 1.735, 8.58], [8.534, 3.008, 5.524], [9.867, 3.431, 6.331], [10.066, 2.908, 12.335], [5.94, 8.474, 11.059], [7.341, 9.453, 5.657], [6.032, 7.411, 23.643], [8.424, 9.16, 21.636], [3.225, 0.41, 23.591], [5.691, 0.457, 17.448], [5.703, 2.161, 21.832], [9.841, 0.407, 22.121], [6.032, 0.411, 23.644], [3.175, 9.161, 21.634], [8.265, 6.282, 16.28], [4.111, 7.957, 15.11], [1.905, 7.537, 19.638], [3.046, 2.092, 19.518], [0.449, 4.002, 18.389], [7.176, 9.16, 23.221], [1.62, 5.647, 17.919], [8.177, 2.009, 19.415], [4.59, 7.41, 22.117], [1.749, 2.545, 17.454], [3.169, 9.202, 19.388], [10.226, 7.346, 16.199], [6.906, 2.29, 17.555], [5.703, 5.66, 21.831], [3.174, 2.162, 21.634], [0.783, 0.407, 23.647], [3.174, 5.664, 21.634], [8.167, 7.844, 14.796], [8.473, 3.911, 23.595], [8.249, 5.579, 19.593], [1.928, 5.658, 23.222], [6.032, 3.912, 23.645], [0.453, 9.159, 21.834], [3.921, 0.538, 16.04], [7.177, 5.66, 23.222], [1.928, 2.158, 23.221], [3.507, 3.092, 14.04], [7.177, 2.159, 23.222], [0.782, 3.908, 23.649], [3.223, 3.91, 23.59], [4.389, 7.443, 19.958], [7.685, 8.238, 17.665], [8.424, 2.161, 21.637], [5.847, 7.371, 18.3], [6.986, 5.52, 17.953], [3.224, 7.411, 23.593], [9.84, 7.408, 22.122], [4.591, 3.911, 22.117], [6.732, 10.245, 15.867], [9.677, 3.998, 20.012], [7.105, 0.198, 18.998], [2.992, 5.747, 19.513], [0.452, 5.658, 21.835], [4.264, 0.413, 20.034], [7.131, 3.76, 19.716], [1.878, 3.864, 19.768], [0.452, 2.159, 21.836], [0.453, 7.427, 18.153], [4.389, 3.975, 19.885], [9.662, 7.359, 19.91], [0.784, 7.408, 23.646], [1.929, 9.157, 23.22], [9.84, 3.908, 22.122], [7.082, 7.352, 19.887], [8.473, 7.411, 23.596], [8.473, 0.409, 23.594], [4.815, 9.162, 18.029], [8.394, 9.095, 19.498], [4.592, 0.412, 22.118], [5.638, 3.886, 18.219], [5.702, 9.161, 21.831], [9.449, 0.451, 20.018], [8.424, 5.662, 21.636], [9.601, 2.402, 17.988], [2.781, 9.394, 15.56], [9.563, 5.632, 17.992], [3.377, 2.554, 16.008], [9.927, 9.269, 18.131], [2.626, 5.536, 14.433], [0.412, 0.635, 17.819], [4.434, 2.107, 18.042], [2.003, 8.853, 17.434], [8.829, 9.318, 16.106], [6.165, 6.814, 16.088], [4.239, 5.969, 15.787], [5.824, 1.033, 11.654], [1.889, 0.429, 19.251], [8.519, 2.448, 15.894], [4.373, 5.876, 17.999], [4.838, 4.034, 16.295], [9.928, 0.537, 15.961], [0.717, 6.838, 14.255], [6.131, 8.434, 14.642]]}, "structure_after_r2SCAN": {"cell_angstrom": [10.5, 10.5, 29.0], "elements": "Si Si O O Si O Si O O O O O Si O O O Si O O O O Si O O Si O O O O O Si O O O O O O Si O O Si O O O Si O O O O O O Si O Si O O O Si O Si Si O Si Si Si Si Si O Si O Si O O O O Hf O Hf O O Hf O O Hf Hf Hf O Hf Hf O Hf O O O O O O O O Hf Hf O O O Hf Hf O Hf O O O O O Hf O O Hf Hf O O O Hf O O O O O Hf O O O Hf Hf O O O O Hf Hf Hf O O O O In O In O O In O O In O In O O Ca O O O Ca In", "tags": "1110110010101001010011110011100110001110111001110010000001111010000001102221222211111211211112222121222122122211211222111121112111222122112121211111111111111111111", "positions_angstrom": [[9.527, 6.94, 11.543], [0.38, 4.124, 11.723], [9.6, 7.564, 10.05], [8.092, 8.083, 7.818], [0.172, 2.695, 9.123], [9.335, 4.57, 14.896], [3.524, 4.917, 7.843], [3.116, 3.634, 6.899], [1.894, 9.13, 10.577], [4.098, 6.416, 5.352], [4.14, 3.063, 11.217], [0.769, 2.7, 5.922], [1.201, 9.239, 12.079], [2.774, 8.664, 6.322], [2.64, 6.227, 7.484], [7.646, 1.648, 9.783], [5.498, 5.743, 5.984], [0.324, 3.981, 10.111], [1.29, 6.825, 5.396], [4.812, 10.078, 5.916], [4.482, 8.851, 10.424], [4.52, 4.543, 10.731], [10.365, 5.632, 12.069], [3.365, 0.671, 10.756], [6.309, 0.128, 6.11], [5.06, 5.32, 7.49], [6.207, 8.354, 12.393], [4.156, 5.273, 12.139], [3.542, 4.802, 9.461], [6.863, 2.955, 7.553], [2.055, 2.389, 6.879], [5.126, 1.891, 9.233], [2.118, 8.857, 13.355], [10.346, 6.828, 7.737], [1.585, 2.335, 8.437], [8.13, 5.674, 8.831], [0.576, 0.227, 12.256], [7.292, 0.624, 11.005], [1.82, 4.218, 12.367], [6.619, 6.899, 5.928], [10.034, 1.29, 11.665], [10.277, 1.443, 10.07], [6.277, 7.216, 9.92], [3.594, 10.123, 8.351], [2.75, 7.057, 6.091], [8.048, 6.22, 11.502], [6.11, 4.663, 10.386], [7.066, 9.673, 10.358], [6.418, 1.572, 5.351], [9.166, 7.465, 5.496], [8.541, 0.745, 12.024], [3.431, 10.082, 6.744], [10.021, 4.987, 5.985], [7.791, 7.989, 6.21], [2.642, 0.963, 6.381], [6.151, 4.342, 5.376], [6.517, 0.387, 7.695], [3.227, 4.318, 13.17], [10.482, 8.102, 12.241], [3.277, 9.77, 9.943], [4.634, 1.641, 10.757], [9.66, 3.036, 7.906], [7.138, 5.888, 10.159], [9.029, 7.041, 8.657], [10.364, 6.546, 6.126], [6.956, 3.012, 5.92], [6.589, 1.735, 8.58], [8.534, 3.008, 5.524], [9.867, 3.431, 6.331], [10.146, 2.786, 12.339], [6.001, 8.519, 10.852], [7.341, 9.453, 5.657], [6.738, 7.319, 23.09], [9.131, 9.068, 21.083], [3.931, 0.318, 23.038], [6.329, 0.361, 17.003], [6.409, 2.069, 21.279], [10.548, 0.315, 21.568], [6.738, 0.319, 23.091], [3.881, 9.07, 21.081], [8.869, 6.185, 15.769], [4.604, 7.804, 14.673], [2.567, 7.426, 19.154], [3.688, 1.995, 18.998], [1.114, 3.915, 17.863], [7.882, 9.068, 22.668], [2.277, 5.563, 17.412], [8.841, 1.943, 18.884], [5.296, 7.319, 21.564], [2.384, 2.408, 17.031], [3.823, 9.1, 18.858], [10.784, 7.296, 15.71], [7.559, 2.188, 17.048], [6.409, 5.568, 21.278], [3.88, 2.07, 21.081], [1.489, 0.315, 23.094], [3.88, 5.572, 21.082], [8.686, 7.725, 14.272], [9.179, 3.82, 23.042], [8.92, 5.483, 19.058], [2.634, 5.566, 22.669], [6.738, 3.82, 23.092], [1.159, 9.067, 21.281], [4.558, 0.381, 15.562], [7.883, 5.568, 22.669], [2.634, 2.066, 22.668], [3.613, 2.866, 13.684], [7.883, 2.068, 22.669], [1.488, 3.817, 23.096], [3.929, 3.818, 23.037], [5.061, 7.333, 19.416], [8.318, 8.14, 17.137], [9.13, 2.07, 21.084], [6.489, 7.259, 17.798], [7.648, 5.413, 17.426], [3.93, 7.319, 23.04], [10.546, 7.316, 21.569], [5.297, 3.82, 21.564], [7.364, 10.169, 15.417], [10.341, 3.893, 19.467], [7.775, 0.111, 18.512], [3.645, 5.641, 18.999], [1.158, 5.567, 21.282], [4.961, 0.32, 19.453], [7.785, 3.678, 19.192], [2.534, 3.781, 19.257], [1.158, 2.067, 21.284], [1.114, 7.331, 17.668], [5.061, 3.857, 19.351], [10.337, 7.267, 19.375], [1.49, 7.316, 23.093], [2.635, 9.065, 22.668], [10.546, 3.816, 21.57], [7.755, 7.25, 19.362], [9.179, 7.319, 23.043], [9.18, 0.317, 23.041], [5.473, 9.036, 17.501], [9.043, 8.996, 18.957], [5.298, 0.32, 21.566], [6.304, 3.788, 17.688], [6.409, 9.069, 21.278], [10.161, 0.389, 19.434], [9.13, 5.571, 21.084], [10.228, 2.357, 17.43], [3.33, 9.294, 15.099], [10.22, 5.543, 17.458], [4.003, 2.39, 15.596], [10.569, 9.159, 17.606], [2.983, 5.327, 14.426], [0.994, 0.547, 17.384], [5.076, 2.024, 17.512], [2.641, 8.735, 16.981], [9.484, 9.2, 15.561], [6.74, 6.706, 15.626], [4.815, 5.842, 15.35], [5.883, 1.11, 11.662], [2.555, 0.315, 18.748], [9.154, 2.36, 15.343], [5.041, 5.714, 17.504], [5.497, 3.889, 15.712], [10.548, 0.442, 15.478], [1.23, 6.667, 13.854], [6.642, 8.41, 14.358]]}, "run_times": ["melt and quench of 2 cells with the learned potential PET-MAD, 64 runs (163 atoms): 2,152 to 5,158 s each on 4 vCPUs (AMD EPYC, Intel Xeon).", "r²SCAN relaxation, 127 runs (163 atoms): 127 to 1,056 s each on 16 vCPUs (AMD EPYC, Intel Xeon).", "HSE06 single point, 4 runs (163 atoms): 449 to 488 s each on 16 vCPUs (AMD EPYC)."]}